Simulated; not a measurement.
{"formula": "Na2Ag2Br5", "space_group": "Ima2", "property": "electric field gradients and quadrupole couplings", "method": {"name": "r²SCAN+rVV10", "program": "dft", "known_error": "In our tests on 74 crystals, 83 quadrupole couplings of various elements lay typically 10% from the measured ones, and within 25% four times in five, though small ones can be far off."}, "notes": ["The gradients are for atoms at rest. Vzz is the tensor's principal value of largest size. A coupling is the size of eQVzz/h, for the isotope's tabulated quadrupole moment Q (Stone, IAEA, INDC(NDS)-0833, 2021). A site's number counts its element's sites in the structure's order."], "caution": "Some of these results are doubtful; see the notes after them.", "structure": {"cell": {"a": 17.629, "b": 7.57, "c": 7.563}, "sites": [["Na", "8c", 0.1076, 0.0543, 0], ["Ag", "4a", 0, 0, 0.4052], ["Ag", "4b", 0.25, 0.5988, 0.0534], ["Br", "4b", 0.25, 0.5834, 0.4005], ["Br", "8c", 0.0308, 0.7546, 0.6567], ["Br", "8c", 0.1454, 0.0962, 0.3823]], "relaxed_in": "r²SCAN+rVV10", "starting_structure": "a calculated one from the Alexandria database"}, "values": {"sites": {"Na": {"Vzz_1e21_V_per_m2": 0.76, "asymmetry": 0.24, "isotope": "23Na", "quadrupole_coupling_size_MHz": 1.91, "highest_NQR_line_MHz": 0.962}, "Ag1": {"Vzz_1e21_V_per_m2": -1.64, "asymmetry": 0.05}, "Ag2": {"Vzz_1e21_V_per_m2": 5.36, "asymmetry": 0.99}, "Br1": {"Vzz_1e21_V_per_m2": 12.3, "asymmetry": 0.4, "Vzz_axis": "at 27° to its shortest bond (to Ag)", "isotope": "79Br", "quadrupole_coupling_size_MHz": 92.0, "highest_NQR_line_MHz": 47.2}, "Br2": {"Vzz_1e21_V_per_m2": 32.4, "asymmetry": 0.17, "Vzz_axis": "towards a neighbouring Ag", "isotope": "79Br", "quadrupole_coupling_size_MHz": 242, "highest_NQR_line_MHz": 121}, "Br3": {"Vzz_1e21_V_per_m2": 26.5, "asymmetry": 0.35, "Vzz_axis": "at 15° to its shortest bond (to Ag)", "isotope": "79Br", "quadrupole_coupling_size_MHz": 198, "highest_NQR_line_MHz": 101}}}, "ground_state": {"method": "r²SCAN+rVV10", "program": "dft", "energy_above_hull_meV_per_atom": 65, "magnetic_order": "none"}, "notes_on_the_results": {"notes": ["By Löwdin's projections, Br1's p orbital along the axis of Vzz holds 1.83 electrons, and the two across it 1.91 each on average; Br2's p orbital along the axis of Vzz holds 1.68 electrons, and the two across it 1.94 each on average; Br3's p orbital along the axis of Vzz holds 1.70 electrons, and the two across it 1.92 each on average. These counts move charge from anions to cations, so they compare only between sites with like neighbours, and to about 0.03 electron. In our tests such counts followed large changes of a gradient, but not always those of about 10%.", "At Na, Ag1 and Ag2, a coarser mesh of k-points may change the gradient by up to a quarter, or by 0.04 × 10²¹ V/m² where it is small.", "Where the asymmetry is near 1, Vzz's sign and axis say little.", "The remaining notes are on the crystal's structure and ground state.", "By the formula's charges, there are holes on its Ag or its anions, which r²SCAN+rVV10 may spread too far. So the real crystal may have moments or a gap, as most other salts with such holes do in our calculations."]}, "run_times": {"this_property": ["r²SCAN+rVV10 single point with electric field gradients, 2 runs (18 atoms): 35 s (200 k-points) and 75 s (392 k-points) on 16 vCPUs (Intel Xeon).", "r²SCAN+rVV10 single point (18 atoms, 200 k-points): 66 s on 16 vCPUs (Intel Xeon).", "Together these used 47 vCPU-minutes."]}}